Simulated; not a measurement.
{"formula": "CuAlIBr3", "space_group": "P1", "property": "electric field gradients and quadrupole couplings", "method": {"name": "r²SCAN+rVV10", "program": "dft", "known_error": "In our tests on 74 crystals, 83 quadrupole couplings of various elements lay typically 10% from the measured ones, and within 25% four times in five, though small ones can be far off."}, "notes": ["The gradients are for atoms at rest. Vzz is the tensor's principal value of largest size. A coupling is the size of eQVzz/h, for the isotope's tabulated quadrupole moment Q (Stone, IAEA, INDC(NDS)-0833, 2021). A site's number counts its element's sites in the structure's order.", "Spin–orbit coupling is left out, which can move the gradients at and beside I. In our tests it moved some heavy elements' by next to nothing, and Bi's in Bi₂Se₃ by over half.", "The remaining notes are on the crystal's structure and ground state.", "r²SCAN binds monovalent Cu in halides too weakly against divalent Cu and the metal, by 0.3 to 0.5 eV for each Cu atom in our tests against measurement. So it makes the real CuCl, CuBr and CuI unstable, and halides with less Cu too stable.", "r²SCAN+rVV10 puts Cu's and Ag's filled d levels too high, so such a compound's gap is typically 1 to 2 eV too narrow, and can close."], "caution": "Some of these results are doubtful; see the notes after them.", "structure": {"cell": {"a": 5.727, "b": 5.812, "c": 6.66, "alpha": 66.14, "beta": 65.25, "gamma": 90.65}, "sites": [["Cu", "1a", 0, 0, 0], ["Al", "1a", 0.7403, 0.237, 0.5049], ["I", "1a", 0.1366, 0.6127, 0.2474], ["Br", "1a", 0.3891, 0.3584, 0.7485], ["Br", "1a", 0.6254, 0.128, 0.2536], ["Br", "1a", 0.8574, 0.8877, 0.7436]], "relaxed_in": "r²SCAN+rVV10", "starting_structure": "a calculated one from the Open Quantum Materials Database"}, "values": {"sites": {"Cu": {"Vzz_1e21_V_per_m2": 0.69, "asymmetry": 0.66, "Vzz_axis": "at 83° to its shortest bond (to Br)", "isotope": "63Cu", "quadrupole_coupling_size_MHz": 3.67, "highest_NQR_line_MHz": 1.96}, "Al": {"Vzz_1e21_V_per_m2": 0.186, "asymmetry": 0.34, "isotope": "27Al", "quadrupole_coupling_size_MHz": 0.658, "highest_NQR_line_MHz": 0.193}, "I": {"Vzz_1e21_V_per_m2": 40.6, "asymmetry": 0.82, "isotope": "127I", "quadrupole_coupling_size_MHz": 675, "highest_NQR_line_MHz": 184}, "Br1": {"Vzz_1e21_V_per_m2": 26.0, "asymmetry": 0.78, "isotope": "79Br", "quadrupole_coupling_size_MHz": 194, "highest_NQR_line_MHz": 106}, "Br2": {"Vzz_1e21_V_per_m2": 25.5, "asymmetry": 0.78, "isotope": "79Br", "quadrupole_coupling_size_MHz": 190, "highest_NQR_line_MHz": 104}, "Br3": {"Vzz_1e21_V_per_m2": 26.1, "asymmetry": 0.74, "isotope": "79Br", "quadrupole_coupling_size_MHz": 195, "highest_NQR_line_MHz": 106}}}, "ground_state": {"method": "r²SCAN+rVV10", "program": "dft", "energy_above_hull_meV_per_atom": 35, "magnetic_order": "none"}, "notes_on_the_results": {"notes": ["By Löwdin's projections, Cu's d orbitals hold 9.91 electrons, and dxy + dx²−y² − (dxz + dyz)/2 − dz² is 0.00, with z along the axis of Vzz. These counts move charge from anions to cations, so they compare only between sites with like neighbours, and to about 0.03 electron. A positive imbalance makes Vzz more positive, but uneven p orbitals, which aren't counted, often outweigh it.", "Where the asymmetry is near 1, Vzz's sign and axis say little."]}, "run_times": {"this_property": ["r²SCAN+rVV10 single point with electric field gradients (6 atoms, 280 k-points): 9 s on 16 vCPUs (Intel Xeon).", "r²SCAN+rVV10 single point (6 atoms, 280 k-points): 23 s on 16 vCPUs (Intel Xeon).", "Together these used 8.5 vCPU-minutes."]}}